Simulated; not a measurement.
{"material": "Pd₂As on GaN(10-10)", "family": "contacts to nitride semiconductors", "design": {"semiconductor": "GaN", "face": "(10-10)", "contact": "Pd2As"}, "name": "Pd₂As on GaN(10-10)", "semiconductor": "GaN", "semiconductor_face": "(10-10)", "contact": "Pd2As", "contact_structure": "relaxed from COD 9012381", "contact_space_group": "Cmc2_1", "spin": "none, so any magnetic order is left out", "terminating_element": null, "segregated_element": null, "method": "Periodic cells of alternating semiconductor and contact, each with two interfaces and its own orientation of the contact, which takes the strain. The learned potential PET-MAD chose each cell's endings and arrangement. Our DFT code then relaxed all but the semiconductor's middle in r²SCAN (PAW, 480 eV). A barrier joins r²SCAN's Fermi level to the bulk's HSE06 band edges through the electrostatic potential in that middle, with spin–orbit coupling in the valence edge. It and the interface energy are means of the cell's two interfaces. The interface energy is against the bulk semiconductor and the strained contact, whose strain energy is the learned potential's, at the chemical potentials given, which are in the middle of any range that is left free, and against the pure element for any added atoms. That with no reservoir has each cell at the potentials that favour it least, of those that the two crystals allow. A relaxation has settled once its forces are under 0.12 eV/Å and the next step promises under 0.03 eV, or once they are under 0.35 eV/Å and two steps have gained under 0.03 eV.", "check_against_measurements": {"summary": "This method failed its comparison with measurements on such contacts. Against published electron barriers of 13 contacts on GaN and AlN, it was 1.16 eV off (root mean square), though studies of n-type and p-type layers differ by more than that among themselves. Within one study, the difference between two contacts was 1.00 eV off, which is worse than the 0.42 eV of predicting none. AlGaN₂, BN, most compounds and interface energies are unchecked. That comparison came before the search was made to favour stoichiometric faces, and a rerun of most of its cases was still worse than predicting none. The calculated gaps of GaN and AlN are 3.15 and 5.61 eV, against a measured 3.43 (Liu et al., MRS Proceedings) and 6.02 (Physical Review B 82, 075208, 2010). So these values are this method's, and aren't known to be a real contact's.", "properties": {}}, "notes": ["with one cell, the barrier is that of the arrangement found, and another search could give a different one", "arsenic's chemical potential is against its layers as r²SCAN relaxed them, which lie much further apart than in grey arsenic", "every interface is clean and at 0 K; the search lets the outer 3 to 4 Å of each crystal mix, which for a reactive metal can take up most or all of the contact, as that may be only 11 Å thick", "the search is short and can miss the lowest arrangement, and the barriers have no image lowering or band bending", "the k-mesh is shifted to leave out the zone's centre, so states at a band's very edge aren't sampled; a negative barrier means that the Fermi level lies in the band, and its size is rough", "VASP supplied the band edges' small steps from the k-mesh to the true extrema, and the spin–orbit shift", "in choosing the cells, any more or less N than a stoichiometric face has was priced at whichever end of the semiconductor's range of chemical potentials favours it least"], "electron_barrier_eV": 1.56, "hole_barrier_eV": 1.6, "hse06_band_gap_eV": 3.15, "interface_energy_J_per_m2": 1.5, "interface_energy_with_no_reservoir_J_per_m2": 1.65, "values_are": "means over the cells", "cells_without_a_result": 0, "barrier_standard_error_eV": 0.27, "barrier_standard_error_is": "from the 0.27 eV by which such a contact's cells usually scatter", "chemical_potentials_against_the_elements_eV": {"Ga": -0.65, "N": -0.65, "Pd": -0.28, "As": -0.57}, "cells": [{"contact_face": "(010)", "contact_strains_percent": [2.1, -3.0], "area_angstrom2": 66.2, "formula": "As19Ga65N64Pd36", "electron_barrier_eV": 1.56, "hole_barrier_eV": 1.6, "interface_energy_J_per_m2": 1.5, "rough_electron_barriers_at_the_semiconductors_upper_and_lower_faces_from_the_field_in_its_middle_eV": [1.64, 1.48], "k_mesh": [4, 4, 1], "largest_force_eV_per_angstrom": 0.087, "relaxation_settled": true, "thickest_mixed_layer_angstrom": 0.0, "contact_atoms": 55, "contact_atoms_over_3.6_angstrom_from_the_semiconductors": 34, "structure_from_the_learned_potential": {"lattice_angstrom": [[6.377, 0.0, 0.0], [0.0, 10.388, 0.0], [0.117, -4.461, 35.974]], "species": ["Pd", "Pd", "Pd", "Pd", "As", "Pd", "As", "Pd", "As", "As", "As", "As", "Pd", "Pd", "Pd", "Pd", "Pd", "Pd", "As", "Ga", "Ga", "Ga", "N", "N", "N", "N", "Ga", "N", "Ga", "N", "Ga", "Ga", "N", "N", "Ga", "Ga", "N", "Ga", "N", "Ga", "N", "Ga", "N", "N", "N", "N", "N", "Ga", "Ga", "Ga", "Ga", "Ga", "N", "Ga", "N", "Ga", "N", "Ga", "N", "Ga", "N", "Ga", "N", "Ga", "N", "Ga", "N", "Ga", "N", "Ga", "N", "Ga", "N", "Ga", "N", "Ga", "N", "Ga", "N", "Ga", "N", "Ga", "N", "Ga", "N", "Ga", "N", "Ga", "N", "Ga", "N", "Ga", "N", "Ga", "N", "Ga", "N", "Ga", "N", "Ga", "N", "Ga", "N", "Ga", "N", "Ga", "N", "Ga", "N", "Ga", "N", "Ga", "N", "Ga", "N", "Ga", "Ga", "Ga", "Ga", "N", "N", "N", "N", "N", "Ga", "N", "N", "Ga", "Ga", "N", "Ga", "Ga", "N", "Ga", "N", "Ga", "N", "N", "Ga", "N", "Ga", "N", "N", "N", "Ga", "Ga", "Ga", "Ga", "Pd", "Pd", "Pd", "Pd", "Pd", "Pd", "As", "As", "As", "As", "As", "Pd", "As", "Pd", "Pd", "Pd", "Pd", "Pd", "Pd", "Pd", "Pd", "As", "As", "As", "Pd", "Pd", "Pd", "Pd", "Pd", "Pd", "As", "As", "As", "Pd", "Pd", "Pd"], "cartesian_positions_angstrom": [[4.323, 0.233, -15.143], [2.121, 5.601, -15.161], [4.267, 3.753, -15.164], [4.35, 7.394, -14.876], [6.022, 5.546, -14.913], [2.048, 9.033, -14.758], [5.991, 2.004, -14.906], [2.051, 2.004, -14.782], [6.04, 9.046, -14.154], [2.455, 3.969, -13.219], [2.791, 0.381, -13.007], [2.782, 7.282, -12.927], [4.645, 5.03, -12.688], [0.919, 5.81, -12.528], [5.192, 0.458, -12.473], [5.017, 7.852, -12.145], [1.2, 8.986, -12.121], [1.257, 2.118, -11.999], [5.262, 2.828, -11.831], [1.553, 5.142, -10.163], [4.792, 5.259, -10.174], [4.807, 10.333, -10.088], [1.59, 3.194, -10.083], [4.786, 8.412, -10.072], [1.566, 8.522, -10.022], [4.844, 3.252, -10.032], [1.567, 10.422, -9.975], [3.159, 5.824, -9.271], [3.165, 7.79, -9.263], [3.216, 0.654, -9.21], [0.002, 7.788, -9.206], [3.193, 2.591, -9.215], [-0.008, 5.833, -9.203], [6.349, 0.661, -9.124], [0.048, 2.592, -9.097], [3.183, 5.196, -7.388], [3.184, 8.416, -7.382], [3.195, 10.368, -7.346], [3.199, 3.236, -7.374], [6.371, 5.202, -7.347], [6.371, 8.416, -7.342], [6.37, 10.362, -7.302], [0.005, 3.25, -7.3], [4.768, 5.833, -6.454], [1.598, 5.834, -6.452], [1.603, 0.64, -6.437], [4.774, 0.64, -6.426], [4.77, 7.788, -6.443], [1.598, 7.791, -6.441], [4.777, 2.598, -6.422], [1.613, 2.6, -6.422], [4.78, -0.004, -4.587], [4.78, 8.428, -4.602], [4.78, 5.198, -4.602], [4.78, 3.241, -4.594], [1.598, -0.002, -4.592], [1.595, 8.43, -4.601], [1.597, 5.198, -4.602], [1.599, 3.24, -4.595], [3.188, 7.792, -3.682], [3.188, 5.836, -3.682], [3.188, 2.599, -3.682], [3.188, 0.642, -3.682], [6.377, 7.792, -3.682], [6.377, 5.836, -3.682], [6.377, 2.599, -3.682], [6.377, 0.642, -3.682], [6.377, 0.002, -1.841], [6.377, 8.433, -1.841], [6.377, 5.196, -1.841], [6.377, 3.239, -1.841], [3.188, 0.002, -1.841], [3.188, 8.433, -1.841], [3.188, 5.196, -1.841], [3.188, 3.239, -1.841], [4.783, 7.792, -0.92], [4.783, 5.836, -0.92], [4.783, 2.599, -0.92], [4.783, 0.642, -0.92], [1.594, 7.792, -0.92], [1.594, 5.836, -0.92], [1.594, 2.599, -0.92], [1.594, 0.642, -0.92], [1.594, 0.002, 0.92], [1.594, 8.433, 0.92], [1.594, 5.196, 0.92], [1.594, 3.239, 0.92], [4.783, 0.002, 0.92], [4.783, 8.433, 0.92], [4.783, 5.196, 0.92], [4.783, 3.239, 0.92], [6.377, 7.792, 1.841], [6.377, 5.836, 1.841], [6.377, 2.599, 1.841], [6.377, 0.642, 1.841], [3.188, 7.792, 1.841], [3.188, 5.836, 1.841], [3.188, 2.599, 1.841], [3.188, 0.642, 1.841], [3.188, 0.002, 3.682], [3.188, 8.433, 3.682], [3.188, 5.196, 3.682], [3.188, 3.239, 3.682], [6.377, 0.002, 3.682], [6.377, 8.433, 3.682], [6.377, 5.196, 3.682], [6.377, 3.239, 3.682], [1.592, 7.797, 4.603], [1.591, 5.84, 4.591], [1.592, 2.596, 4.59], [1.592, 0.64, 4.601], [4.785, 7.797, 4.603], [4.785, 5.84, 4.589], [4.786, 2.597, 4.594], [4.784, 0.642, 4.601], [4.794, 5.201, 6.418], [1.585, 5.204, 6.424], [4.791, 10.395, 6.445], [1.588, 10.392, 6.445], [1.587, 3.244, 6.425], [4.794, 3.24, 6.435], [4.789, 8.44, 6.449], [1.583, 8.437, 6.451], [3.193, 5.856, 7.297], [3.184, 2.583, 7.307], [3.188, 0.635, 7.346], [6.373, 5.843, 7.356], [3.187, 7.808, 7.348], [0.01, 2.589, 7.352], [0.003, 0.635, 7.383], [6.374, 7.802, 7.384], [3.204, 5.209, 9.105], [3.167, 3.274, 9.121], [6.373, 5.208, 9.205], [3.189, 8.449, 9.202], [3.2, 10.401, 9.215], [0.031, 3.265, 9.21], [6.358, 8.442, 9.264], [6.372, 10.404, 9.268], [1.62, 5.87, 9.992], [4.759, 2.655, 9.98], [4.771, 0.747, 10.027], [4.757, 5.793, 10.088], [1.613, 0.656, 10.089], [1.63, 2.585, 10.102], [4.752, 7.743, 10.141], [1.609, 7.822, 10.148], [2.035, 5.417, 11.816], [4.566, 4.698, 12.013], [4.528, 1.15, 12.13], [1.948, 0.107, 12.144], [2.166, 3.036, 12.492], [4.27, 8.337, 12.544], [1.578, 7.707, 12.68], [6.127, 9.833, 12.925], [6.136, 2.922, 13.002], [5.845, 6.495, 13.129], [3.023, 1.191, 14.19], [2.986, 4.452, 14.665], [5.418, 4.544, 14.763], [3.016, 8.063, 14.859], [5.413, 1.116, 14.745], [1.349, 9.92, 14.892], [1.291, 6.215, 15.038], [5.526, 8.097, 15.148], [1.271, 2.738, 15.151], [3.74, 9.982, 16.452], [3.792, 2.763, 16.44], [3.764, 6.23, 16.444], [6.162, 9.986, 16.903], [6.114, 2.851, 17.091], [6.155, 6.233, 17.018], [1.6, 8.092, 17.198], [1.655, 1.211, 17.54], [1.686, 4.532, 17.376], [4.764, 1.201, 18.702], [4.747, 4.568, 18.528], [4.862, 8.009, 18.47], [2.939, 9.706, 18.806], [2.91, 2.987, 19.06], [2.93, 6.38, 18.874], [0.556, 9.675, 19.38], [0.482, 3.039, 19.545], [0.574, 6.216, 19.431]]}, "structure_relaxed_in_r2scan": {"lattice_angstrom": [[6.377, 0.0, 0.0], [0.0, 10.388, 0.0], [0.128, -4.421, 36.005]], "species": ["Pd", "Pd", "Pd", "Pd", "As", "Pd", "As", "Pd", "As", "As", "As", "As", "Pd", "Pd", "Pd", "Pd", "Pd", "Pd", "As", "Ga", "Ga", "Ga", "N", "N", "N", "N", "Ga", "N", "Ga", "N", "Ga", "Ga", "N", "N", "Ga", "Ga", "N", "Ga", "N", "Ga", "N", "Ga", "N", "N", "N", "N", "N", "Ga", "Ga", "Ga", "Ga", "Ga", "N", "Ga", "N", "Ga", "N", "Ga", "N", "Ga", "N", "Ga", "N", "Ga", "N", "Ga", "N", "Ga", "N", "Ga", "N", "Ga", "N", "Ga", "N", "Ga", "N", "Ga", "N", "Ga", "N", "Ga", "N", "Ga", "N", "Ga", "N", "Ga", "N", "Ga", "N", "Ga", "N", "Ga", "N", "Ga", "N", "Ga", "N", "Ga", "N", "Ga", "N", "Ga", "N", "Ga", "N", "Ga", "N", "Ga", "N", "Ga", "N", "Ga", "N", "Ga", "Ga", "Ga", "Ga", "N", "N", "N", "N", "N", "Ga", "N", "N", "Ga", "Ga", "N", "Ga", "Ga", "N", "Ga", "N", "Ga", "N", "N", "Ga", "N", "Ga", "N", "N", "N", "Ga", "Ga", "Ga", "Ga", "Pd", "Pd", "Pd", "Pd", "Pd", "Pd", "As", "As", "As", "As", "As", "Pd", "As", "Pd", "Pd", "Pd", "Pd", "Pd", "Pd", "Pd", "Pd", "As", "As", "As", "Pd", "Pd", "Pd", "Pd", "Pd", "Pd", "As", "As", "As", "Pd", "Pd", "Pd"], "cartesian_positions_angstrom": [[4.29, 0.226, -15.145], [2.089, 5.594, -15.132], [4.257, 3.781, -15.173], [4.307, 7.387, -14.889], [6.004, 5.551, -14.896], [2.0, 9.031, -14.787], [5.961, 2.005, -15.022], [1.999, 2.038, -14.811], [5.995, 9.051, -14.126], [2.484, 3.962, -13.177], [2.784, 0.385, -13.015], [2.764, 7.265, -12.909], [4.651, 5.049, -12.661], [0.918, 5.757, -12.518], [5.188, 0.532, -12.507], [4.999, 7.897, -12.134], [1.197, 9.026, -12.134], [1.283, 2.084, -11.993], [5.28, 2.878, -11.828], [1.572, 5.14, -10.173], [4.804, 5.274, -10.174], [4.807, 10.332, -10.12], [1.6, 3.198, -10.06], [4.781, 8.413, -10.051], [1.567, 8.537, -10.002], [4.857, 3.264, -10.024], [1.573, 10.433, -9.992], [3.17, 5.832, -9.262], [3.161, 7.796, -9.259], [3.224, 0.656, -9.212], [0.006, 7.793, -9.21], [3.204, 2.593, -9.22], [0.009, 5.839, -9.196], [6.347, 0.661, -9.13], [0.056, 2.593, -9.095], [3.188, 5.195, -7.393], [3.185, 8.421, -7.369], [3.199, 10.37, -7.358], [3.207, 3.237, -7.366], [6.378, 5.202, -7.351], [6.372, 8.419, -7.333], [6.37, 10.362, -7.313], [0.009, 3.252, -7.291], [4.773, 5.832, -6.449], [1.604, 5.834, -6.448], [1.606, 0.64, -6.438], [4.776, 0.641, -6.424], [4.772, 7.787, -6.445], [1.598, 7.79, -6.443], [4.782, 2.597, -6.422], [1.618, 2.598, -6.426], [4.78, -0.006, -4.591], [4.78, 8.429, -4.597], [4.78, 5.197, -4.604], [4.781, 3.241, -4.589], [1.598, -0.003, -4.597], [1.596, 8.431, -4.597], [1.597, 5.197, -4.604], [1.6, 3.24, -4.592], [3.188, 7.792, -3.682], [3.188, 5.836, -3.682], [3.188, 2.599, -3.682], [3.188, 0.642, -3.682], [6.377, 7.792, -3.682], [6.377, 5.836, -3.682], [6.377, 2.599, -3.682], [6.377, 0.642, -3.682], [6.377, 0.002, -1.841], [6.377, 8.433, -1.841], [6.377, 5.196, -1.841], [6.377, 3.239, -1.841], [3.188, 0.002, -1.841], [3.188, 8.433, -1.841], [3.188, 5.196, -1.841], [3.188, 3.239, -1.841], [4.783, 7.792, -0.92], [4.783, 5.836, -0.92], [4.783, 2.599, -0.92], [4.783, 0.642, -0.92], [1.594, 7.792, -0.92], [1.594, 5.836, -0.92], [1.594, 2.599, -0.92], [1.594, 0.642, -0.92], [1.594, 0.002, 0.92], [1.594, 8.433, 0.92], [1.594, 5.196, 0.92], [1.594, 3.239, 0.92], [4.783, 0.002, 0.92], [4.783, 8.433, 0.92], [4.783, 5.196, 0.92], [4.783, 3.239, 0.92], [6.377, 7.792, 1.841], [6.377, 5.836, 1.841], [6.377, 2.599, 1.841], [6.377, 0.642, 1.841], [3.188, 7.792, 1.841], [3.188, 5.836, 1.841], [3.188, 2.599, 1.841], [3.188, 0.642, 1.841], [3.188, 0.002, 3.682], [3.188, 8.433, 3.682], [3.188, 5.196, 3.682], [3.188, 3.239, 3.682], [6.377, 0.002, 3.682], [6.377, 8.433, 3.682], [6.377, 5.196, 3.682], [6.377, 3.239, 3.682], [1.592, 7.793, 4.604], [1.592, 5.839, 4.588], [1.591, 2.594, 4.593], [1.592, 0.64, 4.596], [4.785, 7.793, 4.603], [4.786, 5.838, 4.586], [4.786, 2.594, 4.597], [4.784, 0.64, 4.596], [4.795, 5.195, 6.422], [1.586, 5.199, 6.426], [4.79, 10.391, 6.442], [1.588, 10.387, 6.444], [1.586, 3.241, 6.425], [4.793, 3.237, 6.435], [4.792, 8.435, 6.444], [1.587, 8.432, 6.448], [3.194, 5.85, 7.292], [3.183, 2.576, 7.312], [3.188, 0.63, 7.333], [6.376, 5.838, 7.352], [3.191, 7.798, 7.348], [0.009, 2.585, 7.36], [0.002, 0.634, 7.367], [6.377, 7.793, 7.383], [3.203, 5.199, 9.109], [3.159, 3.262, 9.123], [6.377, 5.199, 9.212], [3.203, 8.439, 9.2], [3.202, 10.393, 9.208], [0.029, 3.256, 9.213], [6.362, 8.436, 9.253], [6.364, 10.398, 9.254], [1.626, 5.871, 9.992], [4.754, 2.652, 9.999], [4.77, 0.746, 10.003], [4.76, 5.78, 10.08], [1.606, 0.637, 10.048], [1.621, 2.564, 10.121], [4.768, 7.719, 10.132], [1.613, 7.825, 10.146], [2.027, 5.429, 11.823], [4.568, 4.69, 12.029], [4.528, 1.169, 12.127], [1.922, 0.172, 12.123], [2.148, 3.046, 12.507], [4.312, 8.261, 12.534], [1.608, 7.786, 12.668], [6.124, 9.837, 12.933], [6.132, 2.928, 12.995], [5.925, 6.481, 13.121], [2.997, 1.192, 14.149], [2.972, 4.448, 14.658], [5.4, 4.57, 14.797], [3.01, 8.087, 14.895], [5.364, 1.103, 14.791], [1.327, 9.931, 14.912], [1.302, 6.259, 15.064], [5.509, 8.108, 15.142], [1.255, 2.724, 15.132], [3.745, 9.942, 16.489], [3.784, 2.787, 16.455], [3.766, 6.258, 16.485], [6.155, 9.947, 16.921], [6.108, 2.87, 17.09], [6.149, 6.236, 17.01], [1.626, 8.1, 17.274], [1.644, 1.224, 17.478], [1.682, 4.503, 17.393], [4.78, 1.238, 18.671], [4.724, 4.561, 18.594], [4.828, 8.014, 18.54], [2.94, 9.76, 18.855], [2.898, 2.943, 19.088], [2.911, 6.35, 18.898], [0.553, 9.754, 19.36], [0.482, 3.046, 19.565], [0.556, 6.196, 19.427]]}}], "notes_on_the_results": {"notes": ["the search could add or remove atoms at the chemical potentials given, as if from a reservoir, and the interface energy includes what that gained; had the two crystals been their only source, with pure elements left over, the same cells would give 1.65 J/m², or less if those elements reacted in turn"]}, "run_times": ["structure search with the learned potential PET-MAD (184 atoms): 1,120 s on 16 vCPUs (AMD EPYC).", "r²SCAN relaxation in our DFT code (184 atoms): 341 s on 16 vCPUs (Intel Xeon).", "r²SCAN single point in our DFT code (184 atoms): 2,337 s on 16 vCPUs (Intel Xeon)."]}